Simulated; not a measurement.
{"material": "amorphous Sn₅₂Zn₂₈Ge₂₀ oxide", "nominal_atomic_percent": {"Ge": 7.35, "O": 63.24, "Sn": 19.12, "Zn": 10.29}, "how_its_cells_were_made": "The learned potential PET-MAD-S 1.6 cooled 6 melts of about 99 atoms (starting temperature 3300 to 3700 K) at 72 to 81 K/ps, with its pressure corrected to DFT's, to 45% of their starting temperature, and then to 300 K in a few ps. VASP, in r²SCAN+rVV10 without spin, then relaxed each glass's atoms and volume at 0 K. Springs kept the hot anions from pairing. So fast a quench leaves more disorder than a real glass has, and the composition may really crystallise or unmix.", "cell": "Number 4 of 6. One cell's values scatter about the glass's.", "atoms_in_the_cell": {"Ge": 7, "O": 62, "Sn": 19, "Zn": 10}, "structure": {"method": "A learned potential's quench, last relaxed in r²SCAN+rVV10 by our DFT code.", "cubic_cell_side_angstrom": 10.658, "positions_angstrom": {"Ge": [[9.31, 3.16, 6.05], [2.65, 1.29, 3.28], [3.3, 2.48, 5.92], [4.09, 7.04, 2.56], [0.49, 3.21, 1.86], [1.3, 4.71, 4.72], [5.18, 0.57, 8.14]], "O": [[0.0, 3.46, 8.68], [7.6, 7.09, 7.53], [6.45, 8.58, 4.88], [3.84, 9.2, 0.65], [5.6, 7.73, 2.0], [9.26, 3.25, 1.68], [9.25, 1.11, 9.29], [9.6, 0.82, 2.85], [1.92, 0.13, 2.19], [5.47, 6.41, 6.22], [2.14, 1.44, 4.96], [9.63, 9.98, 0.78], [0.9, 8.36, 1.67], [7.26, 5.37, 1.47], [1.13, 0.47, 7.51], [2.28, 2.73, 2.28], [1.73, 7.98, 9.28], [3.47, 7.94, 3.97], [2.85, 6.57, 1.33], [0.29, 3.79, 3.56], [7.2, 1.92, 0.35], [2.48, 2.06, 9.87], [9.51, 1.41, 6.15], [7.39, 7.85, 10.48], [8.44, 3.09, 4.53], [5.07, 2.99, 5.64], [5.01, 4.53, 7.96], [4.36, 1.04, 3.52], [8.66, 8.48, 2.8], [4.16, 0.82, 6.6], [6.39, 3.19, 2.43], [0.16, 4.08, 6.06], [4.56, 4.26, 0.19], [3.18, 8.67, 6.45], [9.47, 5.92, 2.61], [9.34, 6.89, 5.5], [2.53, 5.16, 9.18], [0.64, 9.4, 4.43], [9.49, 8.97, 8.88], [6.61, 10.18, 1.41], [3.79, 10.38, 8.94], [10.05, 6.89, 0.25], [4.33, 5.37, 3.09], [2.56, 3.16, 7.4], [1.29, 6.29, 3.78], [6.36, 10.04, 9.02], [8.83, 9.55, 6.5], [4.89, 7.37, 9.44], [10.24, 6.03, 8.23], [1.17, 4.61, 1.02], [1.29, 10.4, 9.98], [6.73, 0.95, 7.09], [1.78, 5.96, 6.13], [7.23, 4.85, 9.49], [2.89, 3.94, 4.84], [4.44, 1.52, 0.83], [8.14, 3.8, 7.17], [5.27, 2.18, 8.85], [6.84, 0.55, 3.85], [0.28, 1.9, 0.58], [0.73, 8.52, 6.82], [6.98, 5.37, 4.29]], "Sn": [[1.17, 4.89, 7.78], [6.01, 6.18, 8.32], [5.71, 8.84, 0.11], [8.16, 4.36, 3.02], [6.49, 3.84, 0.43], [8.31, 7.08, 1.35], [2.98, 0.31, 0.34], [2.22, 9.5, 8.01], [3.72, 3.49, 9.15], [0.15, 8.71, 10.36], [0.69, 6.35, 1.83], [10.39, 9.65, 2.68], [7.37, 6.91, 5.44], [0.63, 1.61, 9.14], [5.88, 1.25, 2.13], [9.04, 1.26, 0.81], [9.59, 7.7, 7.31], [8.18, 10.51, 8.11], [1.76, 7.82, 5.17]], "Zn": [[5.59, 0.99, 5.23], [0.01, 10.44, 6.03], [6.3, 3.12, 7.3], [8.55, 1.09, 4.44], [3.12, 6.85, 10.05], [4.73, 8.18, 5.54], [5.04, 4.81, 4.81], [9.0, 4.62, 8.79], [6.85, 9.24, 3.14], [3.35, 4.32, 1.76]]}}, "density": {"method": "The volume that VASP's r²SCAN+rVV10 gave after the learned potential's quench.", "known_error": "It was 4% from the measured density (root mean square) in 45 oxide glasses and dense films.", "g_per_cm3": 6.05}, "thermal_conductivity": {"method": "Calculated by the harmonic theory of Allen and Feldman, in r²SCAN+rVV10 without spin, by our plane-wave PAW DFT code. That relaxed the cell's atoms again at its volume, to 0.003 eV/Å, and found its force constants by perturbation theory, at 500 eV and Γ. They were interpolated to 4×4×4 wavevectors, with the long-ranged forces of the Born charges. A mode's diffusivity sums its couplings to the others by the heat flux, and we gave that sum's delta function a Gaussian's standard deviation of 1.1 meV, which is four spacings of the lower half of the modes. The modes have Bose–Einstein statistics, and the structure is frozen at every temperature. Anharmonicity, the long free paths of sound waves, any electrons' heat and a film's interfaces are left out.", "known_error": "It usually reads low, and it failed its check on films. For about 55 bulk oxide glasses at room temperature, it gave a median 0.8 of the measured value, and 0.65 to 1.1 for eight in ten. About a quarter of those were measured as diffusivities, which we multiplied by our own heat capacities. For 19 oxide and nitride films the median was 0.8 too, but that range was 0.5 to 1.6, and it predicted the changes between one laboratory's films no better than assuming none. In–Zn and In–Ga–Zn oxides read 0.45 to 0.75, and no oxide of Hf or Zr could be checked. Other temperatures are nearly unchecked, and the cold values can be much lower still, as Si₃N₄'s was at 100 K.", "at_300_k_w_per_m_k": 0.752, "along_x_y_and_z_at_300_k_w_per_m_k": [0.75, 0.753, 0.752], "by_temperature_w_per_m_k": {"100 K": 0.41, "150 K": 0.545, "200 K": 0.639, "250 K": 0.705, "300 K": 0.752, "400 K": 0.81, "500 K": 0.842, "600 K": 0.862}}, "dielectric_response": {"method": "Perturbation theory in r²SCAN+rVV10 by our DFT code, on a shifted 2×2×2 mesh, with the ions' part from the harmonic modes at Γ. One soft mode can dominate that part in a cell.", "known_error": "These weren't themselves checked against measurements. In 356 oxide cells both constants were a median 2% above those of a method in VASP, whose static constant erred by about 25% against measured oxides. That one was 1.6 to 1.8 times too high for five of nine films with much La or Zr, and only 0.4 to 0.6 of the four highest measured constants, those of Nb₂O₅, SrTa₂O₆, LaLuO₃ and a bismuth borate.", "electronic_dielectric_constant": 4.05, "static_dielectric_constant": 12.1, "mean_born_charges_e": {"Ge": 3.57, "O": -2.01, "Sn": 4.07, "Zn": 2.21}}, "run_times": ["r²SCAN+rVV10 relaxation, perturbation theory with a field and Allen–Feldman sums in our DFT code (98 atoms): 546 s on 16 vCPUs (AMD EPYC)."]}